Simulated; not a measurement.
{"formula": "Pm2O3", "space_group": "P-3m1", "property": "Seebeck coefficient against doping and temperature", "of": {"carriers": "electrons"}, "method": {"name": "Boltzmann equation at a constant relaxation time, on r²SCAN's bands with spin–orbit coupling", "program": "VASP 6.6.1 and BoltzTraP2 26.3.1", "known_error": "In our only tests with gaps over 1 eV in r²SCAN, on three oxides and TiCoSb, whose gaps reach 2.2 eV, it fell short of all 14 measured coefficients, typically by a third."}, "notes": ["The bands are VASP's, with its own PAW files, since our DFT code can't give spin–orbit coupling with the PAW files that we made to hold 4f in the core. So their gap without the coupling can differ from the ground state's.", "BoltzTraP2 interpolated the bands from 128 k-points that symmetry leaves distinct, and misses further points near the edges by about 2 meV.", "Each mass is that of one parabolic band with as many electrons and the same conductivity or Seebeck coefficient.", "The values without an axis are for grains of all orientations side by side.", "While one sign of carrier conducts, the coefficient depends on how the relaxation time changes with energy, and not on its length. The second set of values has scattering in proportion to the density of states, which in doped crystals missed measurements by more, nearly always falling short, and sometimes had the wrong sign.", "Doping only moves the Fermi level in the static crystal's bands, which is crude at 10²¹ per cm³. Phonon drag and polarons are left out, and whether the crystal can be so doped or so heated isn't calculated.", "The remaining notes are on the crystal's structure and ground state.", "A real form can lie above another if it is made at high pressure or temperature. DFT can also misrank two forms, as r²SCAN puts rutile above anatase, and hcp Co above bcc.", "Pm is calculated as trivalent, with its 4f electrons held in the core, so their moment and levels are left out. Its PAW file is pslibrary's, regenerated with an added f projector that was set by agreement with VASP.", "The gap in r²SCAN is usually too narrow, but the 4f levels that are left out, above all Pr's and Tb's, can really lie inside a wide gap, and make the real one narrower still."], "caution": "Some of these results are doubtful; see the notes after them.", "structure": {"cell": {"a": 3.812, "c": 5.983}, "sites": [["Pm", "2d", "1/3", "2/3", 0.2481], ["O", "1a", 0, 0, 0], ["O", "2d", "1/3", "2/3", 0.6455]], "relaxed_in": "r²SCAN", "starting_structure": "a calculated one from the Materials Project"}, "values": {"net_doping_per_cm3": [1e+18, 1e+19, 1e+20, 1e+21], "seebeck_coefficient_microvolt_per_K": {"300 K": [-520, -324, -144, -43], "600 K": [-616, -418, -228, -95], "900 K": [-685, -488, -295, -142]}, "seebeck_coefficient_with_scattering_by_density_of_states_microvolt_per_K": {"300 K": [-467, -272, -102, 4], "600 K": [-555, -357, -168, -16], "900 K": [-608, -410, -216, -50]}, "seebeck_coefficient_by_axis_microvolt_per_K": {"a": {"300 K": [-518, -322, -142, -31], "600 K": [-606, -409, -217, -66], "900 K": [-661, -463, -269, -102]}, "c": {"300 K": [-526, -330, -151, -64], "600 K": [-638, -441, -253, -137], "900 K": [-730, -532, -341, -189]}}, "conductivity_over_relaxation_time_1e18_per_ohm_m_s": {"300 K": [0.035, 0.35, 3.3, 25], "600 K": [0.031, 0.31, 3.0, 23], "900 K": [0.027, 0.27, 2.6, 21]}, "conductivity_over_relaxation_time_by_axis_1e18_per_ohm_m_s": {"a": {"300 K": [0.038, 0.38, 3.6, 24], "600 K": [0.033, 0.33, 3.1, 21], "900 K": [0.026, 0.26, 2.5, 18]}, "c": {"300 K": [0.029, 0.28, 2.8, 27], "600 K": [0.028, 0.28, 2.8, 28], "900 K": [0.028, 0.28, 2.9, 29]}}, "fermi_level_above_the_conduction_band_bottom_eV": {"300 K": [-0.09, -0.03, 0.05, 0.25], "600 K": [-0.24, -0.12, 0.01, 0.22], "900 K": [-0.42, -0.24, -0.06, 0.19]}, "conductivity_mass_in_electron_masses": {"300 K": [0.81, 0.81, 0.84, 1.1], "600 K": [0.9, 0.9, 0.93, 1.2], "900 K": [1.0, 1.0, 1.1, 1.3]}, "seebeck_mass_in_electron_masses": {"300 K": [1.2, 1.2, 1.2, 1.4], "600 K": [1.3, 1.3, 1.3, 1.7], "900 K": [1.5, 1.5, 1.5, 1.9]}, "highest_power_factor_over_relaxation_time_1e10_W_per_m_K2_s": {"300 K": 7.0, "600 K": 21, "900 K": 43}, "doping_at_that_power_factor_per_cm3": {"300 K": 1e+20, "600 K": 1e+21, "900 K": 1e+21}, "seebeck_coefficient_at_that_power_factor_microvolt_per_K": {"300 K": -137, "600 K": -95, "900 K": -142}, "with_a_coefficient_of_at_least_100_microvolt_per_K": {"highest_power_factor_over_relaxation_time_1e10_W_per_m_K2_s": {"600 K": 21}, "doping_at_that_power_factor_per_cm3": {"600 K": 8e+20}, "seebeck_coefficient_at_that_power_factor_microvolt_per_K": {"600 K": -101}}, "gap_of_these_bands_eV": 4.32}, "ground_state": {"method": "r²SCAN", "program": "our DFT code", "energy_above_hull_meV_per_atom": 11, "magnetic_order_without_4f_moments": "none"}, "notes_on_the_results": {"notes": ["The bands have a gap of 4.32 eV, against a gap of 4.33 eV without spin–orbit coupling. The 4f electrons of Pm are held in the core. That leaves out their moments, which would scatter the carriers, and their levels, which may lie in the gap and trap them.", "Within 0.3 eV of their bottom, the conduction bands have minima at K (2 valleys). Valleys with a barrier of under 15 meV between them count as one.", "The highest power factor is sought among the dopings of 10¹⁷ to 10²¹ per cm³ that give the coefficient the carriers' own sign, and leave the Fermi level within 0.5 eV of the gap. At 600 and 900 K it is still rising at one of those limits. At 600 K its coefficient is under 100 μV/K in size, so the carriers' own conduction of heat would leave a poor thermoelectric.", "The remaining notes are on the crystal's structure and ground state.", "The crystal lies 11 meV per atom above another structure of this formula, one from the Materials Project in space group Ia-3."]}, "run_times": {"this_property": ["VASP, r²SCAN single point, 2 runs (5 atoms): 19 s (75 k-points, light settings) and 43 s (288 k-points) on 4 vCPUs.", "VASP, r²SCAN single point with band energies (5 atoms, 144 k-points, bands at 164 k-points): 93 s on 4 vCPUs (Intel Xeon).", "VASP, r²SCAN+SOC single point with band energies, 2 runs (5 atoms, 144 k-points): 9.8 min (bands at 80 k-points) and 10 min (bands at 88 k-points) on 4 vCPUs (AMD EPYC).", "BoltzTraP2, band interpolation and Boltzmann transport (5 atoms, 7 bands, 128 irreducible k-points): 6 s on 4 vCPUs (AMD EPYC).", "BoltzTraP2, band interpolation and search for valleys (5 atoms, 7 bands, 128 irreducible k-points): 3 s on 4 vCPUs (AMD EPYC).", "Together these used 91 vCPU-minutes."]}}